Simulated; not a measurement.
{"formula": "Mo2Ga3Al4", "space_group": "C2/m", "property": "Bader charges", "method": {"name": "r²SCAN, with Bader's analysis of the density", "program": "our DFT code", "known_error": "In our tests on over 100 crystals, our DFT code's and VASP's mean charges of an element differed by 0.01 e in the median, and by about 0.3 e at most, in perchlorates, where our DFT code's match a calculation with all the electrons."}, "notes": ["A Bader charge is not an oxidation state: in a salt it's usually smaller, and in an alloy it also counts how the atoms share the space.", "Our own script averages the atoms' charges, and gives any maximum of the density on a bond between two like atoms of a non-metal or metalloid to those atoms.", "Electrons between the atoms, as in an electride, count as an atom's unless the density has a maximum there."], "structure": {"cell": {"a": 9.211, "b": 3.635, "c": 8.686, "beta": 111.33}, "sites": [["Mo", "4i", 0.3481, 0, 0.7916], ["Ga", "2a", 0, 0, 0], ["Ga", "4i", 0.3285, 0, 0.4519], ["Al", "4i", 0.0136, 0, 0.6715], ["Al", "4i", 0.3272, 0, 0.1115]], "relaxed_in": "r²SCAN", "starting_structure": "a calculated one from the Alexandria database"}, "values": {"mean_charges_e": {"Mo": -1.05, "Ga": -0.44, "Al": 0.86}, "mean_basin_volumes_Å3": {"Mo": 21.5, "Ga": 16.3, "Al": 10.9}}, "ground_state": {"method": "r²SCAN", "program": "our DFT code", "energy_above_hull_meV_per_atom": 72, "magnetic_order": "none"}, "run_times": {"this_property": ["Our DFT code, r²SCAN single point with Bader charges (9 atoms, 675 k-points): 16 s on 16 vCPUs (AMD EPYC)."]}}